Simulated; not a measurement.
{"formula": "BaYPt2Zn2", "space_group": "P-3m1", "property": "electric field gradients and quadrupole couplings", "method": {"name": "r²SCAN", "program": "dft", "known_error": "These runs use's own PAW data, which differ from the ground state's."}, "notes": ["The gradients are for atoms at rest. Vzz is the tensor's principal value of largest size. A coupling is the size of eQVzz/h, for the isotope's tabulated quadrupole moment Q (Stone, IAEA, INDC(NDS)-0833, 2021).", "Spin–orbit coupling is left out, which can move the gradients at and beside Pt. In our tests it moved some heavy elements' by next to nothing, and Bi's in Bi₂Se₃ by over half.", "We haven't compared a gradient at Pt with measurement, so the known error doesn't cover it."], "caution": "Some of these results are doubtful; see the notes after them.", "structure": {"cell": {"a": 4.441, "c": 8.084}, "sites": [["Ba", "1a", 0, 0, 0], ["Y", "1b", 0, 0, 0.5], ["Pt", "2d", "1/3", "2/3", 0.3047], ["Zn", "2d", "1/3", "2/3", 0.702]], "relaxed_in": "r²SCAN", "starting_structure": "a calculated one from the Alexandria database"}, "values": {"sites": {"Ba": {"Vzz_1e21_V_per_m2": -13.1, "asymmetry": 0.0, "isotope": "137Ba", "quadrupole_coupling_size_MHz": 74.5, "highest_NQR_line_MHz": 37.3}, "Y": {"Vzz_1e21_V_per_m2": 0.81, "asymmetry": 0.0}, "Pt": {"Vzz_1e21_V_per_m2": 17.1, "asymmetry": 0.0, "Vzz_axis": "along c"}, "Zn": {"Vzz_1e21_V_per_m2": 8.01, "asymmetry": 0.0, "isotope": "67Zn", "quadrupole_coupling_size_MHz": 23.6, "highest_NQR_line_MHz": 7.09}}}, "ground_state": {"method": "r²SCAN", "program": "dft", "energy_above_hull_meV_per_atom": 15, "magnetic_order": "none"}, "notes_on_the_results": {"notes": ["By Löwdin's projections in the DFT code, Pt's d orbitals hold 9.25 electrons, and dxy + dx²−y² − (dxz + dyz)/2 − dz² is −0.03, with z along the axis of Vzz. These counts move charge from anions to cations, so they compare only between sites with like neighbours, and to about 0.03 electron. A positive imbalance makes Vzz more positive, but uneven p orbitals, which aren't counted, often outweigh it.", "The gradient at Pt is what is left of large parts that cancel.", "At Ba, Y and Zn, a coarser mesh of k-points may change the gradient by up to a quarter, or by 0.04 × 10²¹ V/m² where it is small."]}, "run_times": {"this_property": ["r²SCAN single point with electric field gradients (6 atoms, 3,630 k-points): 53 s on 4 vCPUs (Intel Xeon).", "r²SCAN single point with electric field gradients on a coarser k-mesh as a check (6 atoms, 1,568 k-points): 43 s on 4 vCPUs (Intel Xeon).", "r²SCAN single point (6 atoms, 726 k-points): 19 s on 4 vCPUs (AMD EPYC).", "Together these used 7.7 vCPU-minutes."]}}